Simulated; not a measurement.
{"formula": "C26H19N3O6", "space_group": "C2", "property": "spin–orbit splittings at the band edges", "method": {"name": "r²SCAN with spin–orbit coupling", "program": "dft", "known_error": "In our tests on 11 semiconductors with no atom heavier than tellurium, r²SCAN's split-off energies were typically 5% under the measured ones (in Carrier and Wei, arXiv:cond-mat/0403409), while its gaps are usually too narrow, and its spin splittings have had only one test against measurement (Sakano et al., arXiv:1205.3005)."}, "notes": ["The bands, and so the gap, were made self-consistent with spin–orbit coupling, with no atom moved.", "Coordinates of k are in the reciprocal axes of the conventional cell.", "The remaining notes are on the crystal's structure and ground state.", "In a crystal of molecules, the gap in r²SCAN+rVV10 was typically 35 to 45% narrower than by G₀W₀ in our tests."], "values": {"r²SCAN_gap_without_the_coupling_eV": 2.39, "r²SCAN_gap_with_the_coupling_eV": 2.39, "valence_top_at": "zone-boundary point k = (0.5, 0.5, 0)", "conduction_bottom_at": "Γ", "valence_spin_splitting_meV": 0, "valence_spin_splitting_coefficient_α_eV_Å": "under 0.05", "conduction_spin_splitting_meV": 0, "conduction_spin_splitting_coefficient_α_eV_Å": "under 0.05"}, "structure": {"cell": {"a": 23.417, "b": 12.637, "c": 3.639, "beta": 96.24}, "sites": [["C", "2a", 0, 0, 0], ["C", "2a", 0, 0.2188, 0], ["C", "4c", 0.0274, 0.5263, 0.941], ["C", "4c", 0.0273, 0.7141, 0.9411], ["C", "4c", 0.0451, 0.8251, 0.8937], ["C", "4c", 0.0472, 0.0539, 0.173], ["C", "4c", 0.0471, 0.164, 0.1717], ["C", "4c", 0.0556, 0.621, 0.8808], ["C", "4c", 0.0975, 0.2208, 0.3645], ["C", "4c", 0.1981, 0.5155, 0.5934], ["C", "4c", 0.2083, 0.9958, 0.0826], ["C", "4c", 0.222, 0.8912, 0.0151], ["C", "4c", 0.2239, 0.3541, 0.8534], ["C", "4c", 0.251, 0.5592, 0.7168], ["H", "2a", 0, 0.3042, 0], ["H", "4c", 0.0484, 0.4518, 0.8968], ["H", "4c", 0.0832, 0.0114, 0.3148], ["H", "4c", 0.0981, 0.6218, 0.7884], ["H", "4c", 0.1295, 0.3603, 0.4871], ["H", "4c", 0.1655, 0.561, 0.4268], ["H", "4c", 0.1668, 0.0281, 0.9794], ["H", "4c", 0.1911, 0.8398, 0.8615], ["H", "4c", 0.2104, 0.2732, 0.8954], ["H", "4c", 0.239, 0.14, 0.3513], ["O", "4c", 0.0881, 0.8584, 0.7771], ["O", "4c", 0.0923, 0.3247, 0.354], ["O", "4c", 0.139, 0.1741, 0.5195], ["N", "2a", 0, 0.8879, 0], ["N", "4c", 0.1846, 0.4152, 0.6615]], "relaxed_in": "r²SCAN+rVV10", "starting_structure": "a measured one from the Crystallography Open Database"}, "ground_state": {"method": "r²SCAN+rVV10", "program": "dft", "energy_above_hull_meV_per_atom": 211, "magnetic_order": "none"}, "notes_on_the_results": {"notes": ["Without the coupling, neither edge is a threefold level that lies clear of the other bands, so no split-off energy is given.", "Spins at the valence edge: the band's two branches lie within 1 meV of each other. Near the zone-boundary point k = (0.5, 0.5, 0) they have no splitting that is linear in k, or one with a coefficient under 0.05 eV Å.", "Spins at the conduction edge: the band's two branches lie within 1 meV of each other. Near Γ they have no splitting that is linear in k, or one with a coefficient under 0.05 eV Å.", "The remaining notes are on the crystal's structure and ground state.", "Its volume ends 7% smaller than in the measured structure from which it began. The calculation leaves out thermal and zero-point expansion."]}, "run_times": {"this_property": ["r²SCAN single point, 2 runs (54 atoms): 10 s (21 k-points) and 23 s (80 k-points) on 16 vCPUs (AMD EPYC).", "r²SCAN single point with band energies, 2 runs (54 atoms, 21 k-points): 18 s (bands at 28 k-points) and 25 s (bands at 48 k-points) on 16 vCPUs (AMD EPYC).", "r²SCAN+SOC single point with band energies (54 atoms, 21 k-points, with a search for the band edges over many further k-points): 2.3 min on 16 vCPUs (AMD EPYC).", "Together these used 57 vCPU-minutes."]}}